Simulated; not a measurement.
{"formula": "Ti7P2S2", "space_group": "Imm2", "property": "magnetic ground state among collinear orders", "method": {"name": "r²SCAN", "program": "dft", "known_error": "On metals with no moment on V to Ni or in an f shell in our tests, it told rightly whether a magnet has a net moment or is an antiferromagnet in 4 of 7, gave moments to 7 of 18 that have no magnetic order, and made weak magnets' moments several times too large. Its competing phases and elements may have used any of our builds. Put on one zero, their energies agreed within 0.13 meV per atom in nine of ten, but about one magnetic run in fifty ended in another state."}, "notes": ["The moments are spins alone, and a site's is that within a sphere whose radius is about 0.4 of its atom's shortest bond.", "A label such as Ti2 counts that element's sites, in the structure's order."], "caution": "Some of these results are doubtful; see the notes after them.", "structure": {"cell": {"a": 3.337, "b": 12.59, "c": 7.675}, "sites": [["Ti", "2a", 0, 0, 0], ["Ti", "4d", 0, 0.1161, 0.405], ["Ti", "4d", 0, 0.3199, 0.628], ["Ti", "4d", 0, 0.3561, 0.2364], ["P", "2a", 0, 0, 0.6675], ["P", "2b", 0, 0.5, 0.7502], ["S", "4d", 0, 0.2389, 0.9271]], "relaxed_in": "r²SCAN", "starting_structure": "a calculated one from the Alexandria database"}, "values": {"magnetic_order": "ferromagnetic", "kind_of_order_is_decided_in_this_method": false, "net_moment_μB_per_formula_unit": 0.48, "magnetisation_T": 0.035, "site_moments_μB": {"Ti2": 0.11, "Ti4": 0.05}, "spin_polarisation_at_fermi_level_percent": -3, "list_of_orders": [{"order": "parallel spins", "energy_meV_per_magnetic_atom": 0}, {"order": "no moments", "energy_meV_per_magnetic_atom": 3.6}]}, "ground_state": {"method": "r²SCAN", "program": "dft", "energy_above_hull_meV_per_atom": 68}, "notes_on_the_results": {"notes": ["By their coarse meshes of k-points, the list's energies can be several meV off.", "The polarisation is averaged over about 0.1 eV, and is negative since it favours the minority spin.", "The magnetic order is undecided, since the lowest states are too close to rank with confidence. One of them has no moments, and the values are for another. DFT often gives a metal weak moments that the real one lacks, so this one's may not be real.", "This is the lowest state found from seven collinear starts. The list's distances and energies, per magnetic atom, are from rougher runs with fewer k-points, on the structure relaxed from parallel spins. With the two compared states relaxed and with the full k-points, the best other state lies 3.4 meV per magnetic atom higher. The atoms that count as magnetic here are 2/7 of the Ti."]}}